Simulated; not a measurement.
{"formula": "W2NiP3", "space_group": "C2/m", "property": "surface energy and work function", "of": {"face": "(1 0 0)", "termination": "half a plane of Ni, with P at 0.23 Å beneath it as cut"}, "method": {"name": "r²SCAN on a slab", "program": "dft", "known_error": "In our r²SCAN tests, work functions were 0.2 eV too low on average and up to 0.7 (37 faces of 16 crystals), and five elements' mean surface energies within 21% of measurement; compounds' are untested."}, "notes": ["The slab has no spin, so any moment that Ni would take up at the face is left out.", "The surface stress is rough: in our test on one face of a metal, it went from 0.8 to 1.9 N/m with the mesh and the thickness.", "The cut leaves half of one plane on each side, and a face that ends in a whole plane can have very different values.", "The cut breaks 21.7 Ni–P (2.24 to 2.57 Å), 7.2 W–Ni (2.68 to 2.74 Å) and 7.2 W–P (2.53 Å) bonds per nm², for the two new faces together.", "The slab is bare and stoichiometric. A learned potential (PET-OMat) chose its cut and starting positions, from which r²SCAN relaxed it. A reconstruction may have been missed, and no other thickness was tried.", "The values leave out spin–orbit coupling."], "caution": "Some of these results are doubtful; see the notes after them.", "structure": {"cell": {"a": 12.579, "b": 3.268, "c": 8.471, "beta": 105.17}, "sites": [["W", "4i", 0.1747, 0, 0.8753], ["W", "4i", 0.3226, 0, 0.6314], ["Ni", "2a", 0, 0, 0], ["Ni", "2d", 0, 0.5, 0.5], ["P", "4i", 0.0193, 0, 0.3102], ["P", "4i", 0.3185, 0, 0.3448], ["P", "4i", 0.3746, 0, 0.9368]], "relaxed_in": "r²SCAN", "starting_structure": "a calculated one from the Materials Project", "slab": {"atoms": 48, "thickness_A": 12.1, "surface_cell": {"a": 6.54, "b": 8.47, "gamma": 90.0}}}, "values": {"surface_energy_J_per_m2": 1.56, "work_function_eV": 4.73, "tensile_surface_stress_averaged_over_directions_N_per_m": 1.3, "outer_atoms_move_out_from_slab_middle_A": {"Ni": {"least": -0.62, "greatest": -0.16}}}, "ground_state": {"method": "r²SCAN", "program": "dft", "energy_above_hull_meV_per_atom": 45, "magnetic_order": "none"}, "notes_on_the_results": {"notes": ["Relaxing moves Ni atoms by up to 1.0 Å, so the values are of a face that has rearranged, and may no longer end as it was cut.", "Another cut of this face gives 1.53 J/m², as the mean of its two sides.", "Another cut of this face gives 1.52 J/m², as the mean of its two sides."]}, "run_times": {"this_property": ["The learned potential PET-OMat, first guess at the structure, which DFT may not use (12 atoms): 9 s on 4 vCPUs (AMD EPYC).", "The learned potential PET-OMat, screening and relaxations of candidate slabs, 3 runs (at most 112 atoms): from 77 s (1 face) to 8.4 min (15 faces) on 16 vCPUs (AMD EPYC), summing to 11 min.", "r²SCAN relaxation in a fixed cell, 7 runs (cell with vacuum): from 63 s (24 atoms, 72 k-points, 6 steps) to 2.3 min (48 atoms, 36 k-points, 7 steps) on 16 vCPUs (AMD EPYC), summing to 11 min.", "r²SCAN single point, 13 runs: from 28 s (12 atoms, 1,224 k-points) to 2.6 min (48 atoms, 81 k-points, cell with vacuum) on 16 vCPUs (AMD EPYC), summing to 18 min.", "Together these used 11 vCPU-hours.", "These runs were for 7 cuts of its faces together."]}}